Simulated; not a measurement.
{"formula": "AgZnBr3", "space_group": "C2/m", "property": "orbital make-up of the electronic states", "method": {"name": "r²SCAN+rVV10, with Löwdin's projections of the states", "program": "our DFT code", "known_error": "In our tests on 61 crystals, our DFT code and VASP agreed within 0.05 eV on a centre and 1 point on a share nine times in ten, but another choice of orbitals often changes a share by 10 to 60% of itself, and typically moves a centre by 0.1 eV, or by 0.3 for an early metal's d and 0.7 for a metal's p."}, "notes": ["Our DFT code projects the states on free atoms' orbitals, made orthogonal by Löwdin's method, and our own script averages over energy, so counts and shares are approximate.", "A shell's centre is the mean energy of the middle 80% of its filled states, over all its element's atoms, and its marks are the means around their 10% and 90% points. Its count includes its share of the bonds, so a formally empty shell has one too.", "In our tests against measurement (in arXiv:1505.05245 and arXiv:2007.11150), r²SCAN put the d states of Zn and Cd 1.6 to 3.2 eV too high.", "Energies are from the valence-band top, and states are counted down to −12 eV, or −17 for Zn 3d and Br 4p. A shell may have gaps between its marks, so its centre is a mean and needn't be a level. Weight in a distant band can pull a mark far out, and the centre too.", "The shares of the highest filled and the lowest empty state are means over any states that are degenerate with them. Those within 0.3 eV can differ, since a flatter band nearby can outweigh that state.", "These states are calculated without spin–orbit coupling, which would split Br 4p.", "The remaining notes are on the crystal's structure and ground state.", "r²SCAN+rVV10 puts Cu's and Ag's filled d levels too high, so such a compound's gap is typically 1 to 2 eV too narrow, and can close."], "caution": "Some of these results are doubtful; see the notes after them.", "structure": {"cell": {"a": 13.205, "b": 3.918, "c": 10.662, "beta": 93.4}, "sites": [["Ag", "4i", 0.1423, 0, 0.3967], ["Zn", "4i", 0.4225, 0, 0.2019], ["Br", "4i", 0.1393, 0, 0.9125], ["Br", "4i", 0.3589, 0, 0.4118], ["Br", "4i", 0.3964, 0, 0.7783]], "relaxed_in": "r²SCAN+rVV10", "starting_structure": "a calculated one from the Alexandria database"}, "values": {"filled_shells": {"Ag 4d": {"electrons_per_atom": 9.9, "centre_eV": -2.33, "lower_mark_eV": -3.6, "upper_mark_eV": -0.8}, "Zn 3d": {"electrons_per_atom": 10.0, "centre_eV": -6.46, "lower_mark_eV": -6.6, "upper_mark_eV": -5.8}, "Br 4p": {"electrons_per_atom": 5.6, "centre_eV": -2.62, "lower_mark_eV": -4.7, "upper_mark_eV": -0.9}}, "shares_within_0.3_eV_of_the_valence_band_top_percent": {"Br 4p": 63, "Ag 4d": 35, "Zn 3d": 1, "the rest": 1}, "shares_within_0.3_eV_of_the_conduction_band_bottom_percent": {"Br 4p": 16, "the rest": 84}, "shares_of_the_highest_filled_state_percent": {"Br 4p": 66, "Ag 4d": 33}, "shares_of_the_lowest_empty_state_percent": {"Br 4p": 13, "the rest": 87}}, "ground_state": {"method": "r²SCAN+rVV10", "program": "our DFT code", "energy_above_hull_meV_per_atom": 29, "magnetic_order": "none"}, "notes_on_the_results": {"notes": ["The rest of the states lies in shells that aren't named, such as most elements' outer s, or in no orbital, as between the atoms. At the conduction-band bottom it is so large that the named shells are a poor description. Most metals' empty p shells aren't projected on, so their neighbours' counts and shares take in part of that weight."]}, "run_times": {"this_property": ["Our DFT code, r²SCAN+rVV10 single point with density of states (10 atoms, 147 k-points, 1,350-point k-mesh for the density of states): 73 s on 16 vCPUs (Intel Xeon)."]}}